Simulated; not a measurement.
{"formula": "CaNi6Ga4", "space_group": "P-6m2", "property": "relaxed structure and formation energy", "method": {"name": "r²SCAN", "program": "dft", "known_error": "On alloys and other crystals with few anions or none in our tests, it missed measured formation enthalpies by 0.05 eV per atom and volumes by 1.5% on average. Its competing phases and elements may have used any of our builds. Put on one zero, their energies agreed within 0.13 meV per atom in nine of ten, but about one magnetic run in fifty ended in another state."}, "notes": ["A learned potential took the relaxation's first steps, and DFT finished it. No distortion of lower symmetry was looked for, except any that an order of spins or orbitals brings, so the crystal may be unstable against one.", "The hull is built from a list of measured and predicted phases of these elements, in the same method. Most of those were relaxed by a learned potential and then loosely by DFT, which in a few left the potential's cell as it was.", "In our tests the cohesive energies of 22 transition metals missed by 0.4 eV per atom on average, and a compound carries its elements' errors in proportion.", "The states at the Fermi level are averaged over about 0.1 eV.", "A label such as Ni1 counts that element's sites, in the structure's order.", "The formation energy is relative to fcc Ca, ferromagnetic fcc Ni and α-Ga.", "Our list of phases has no other structure of this formula, so none was compared."], "structure": {"cell": {"a": 6.785, "c": 3.752}, "sites": [["Ca", "1a", 0, 0, 0], ["Ni", "3j", 0.5339, 0.4661, 0], ["Ni", "3k", 0.2078, 0.7922, 0.5], ["Ga", "1c", "1/3", "2/3", 0], ["Ga", "3k", 0.8011, 0.1989, 0.5]], "relaxed_in": "r²SCAN", "before_relaxation": {"source": "a calculated one from the Alexandria database", "space_group": "P-6m2", "cell": {"a": 6.873, "c": 3.788}, "sites": [["Ca", "1a", 0, 0, 0], ["Ni", "3j", 0.5345, 0.4655, 0], ["Ni", "3k", 0.2076, 0.7924, 0.5], ["Ga", "1c", "1/3", "2/3", 0], ["Ga", "3k", 0.8019, 0.1981, 0.5]]}}, "values": {"formation_energy_eV_per_atom": -0.363, "energy_above_hull_meV_per_atom": 57, "cohesive_energy_eV_per_atom": 4.12, "band_gap_eV": 0.0, "states_at_fermi_level_per_eV_per_atom": 0.46, "unenhanced_sommerfeld_coefficient_mJ_per_K2_per_mol_of_atoms": 1.09, "density_g_per_cm3": 7.45, "volume_Å3_per_atom": 13.6, "magnetic_order": "none", "dimensions_of_bonding": 3, "is_polar": false, "nearest_neighbours_Å": {"Ni–Ga": 2.36, "Ca–Ga": 3.0}, "neighbours": {"Ca": "6 Ga at 3.00 Å and 12 Ni (6 at 3.08 and 6 at 3.42 Å)", "Ni1": "5 Ga (1 at 2.36 and 4 at 2.45 Å), 6 Ni (2 at 2.70 and 4 at 2.79 Å) and 2 Ca at 3.42 Å", "Ni2": "4 Ga at 2.39 Å, 6 Ni (2 at 2.56 and 4 at 2.79 Å) and 2 Ca at 3.08 Å", "Ga1": "9 Ni (3 at 2.36 and 6 at 2.39 Å)", "Ga2": "6 Ni (2 at 2.39 and 4 at 2.45 Å), 2 Ga at 2.74 Å and 2 Ca at 3.00 Å"}, "shortest_distances_of_other_pairs_Å": {"Ca–Ca": 3.75}, "lowest_mixture_of_other_formulas": [{"formula": "CaNi3Ga2", "space_group": "P6/mmm", "share_of_atoms": 0.545, "formation_energy_eV_per_atom": -0.461, "structure_is_from": "OQMD"}, {"formula": "Ni13Ga9", "space_group": "C2/m", "share_of_atoms": 0.333, "formation_energy_eV_per_atom": -0.376, "structure_is_from": "the Materials Project"}, {"formula": "Ni5Ga3", "space_group": "Cmmm", "share_of_atoms": 0.121, "formation_energy_eV_per_atom": -0.359, "structure_is_from": "the Materials Project"}], "energy_above_that_mixture_meV_per_atom": 57}, "notes_on_the_results": {"notes": ["No lower state came from starting with parallel spins."]}, "run_times": {"relaxation_and_ground_state": ["The learned potential PET-OMat, first guess at the structure, which DFT may not use (11 atoms): 13 s on 4 vCPUs (AMD EPYC).", "r²SCAN single point, 5 runs (11 atoms): from 12 s (270 k-points, light settings) to 22 s (832 k-points) on 4 vCPUs (AMD EPYC), summing to 86 s.", "r²SCAN relaxation (11 atoms, 360 k-points, 6 steps): 9 s on 16 vCPUs (AMD EPYC).", "r²SCAN single point with band energies (11 atoms, 396 k-points, bands at 148 k-points): 18 s on 16 vCPUs (AMD EPYC).", "Together these used 14 vCPU-minutes."]}}